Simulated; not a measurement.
{"material": "amorphous Ta₂O₅", "defect": "Lu in place of Ta", "method": "These results are calculated by density functional theory, in the hybrid HSE06 unless a key names another functional. The film is modelled by 6 periodic cells, with no surface, which were chosen from 8 for a low energy and a wide gap. First the learned potential PET-MAD-S 1.6 quenched them from the melt at about 70 K/ps, with springs to keep hot anions from pairing. r²SCAN then aged each by keeping whichever of over 100 local disturbances lowered it, and r²SCAN+rVV10 relaxed it to zero stress. Plain r²SCAN then relaxed its atoms once more. Each site is a random Ta atom of a cell. The film only relaxes about the defect, and isn't melted or annealed with it, so an impurity that was there during growth may be bonded otherwise. Our plane-wave PAW DFT code relaxed each charge at fixed volume and spin, first in r²SCAN (500 eV) from distorted starts and from the neighbouring charges' structures, and then in HSE06 (450 eV) from the best of those, at Γ. Spin–orbit coupling and zero-point motion are left out. Charged cells have Kumagai and Oba's correction, and vertical levels that of Gake et al., both in our own code, with the film's dielectric constants from perturbation theory in r²SCAN, at Γ in one to three of its cells.", "known_error": "In our tests, mostly on vacancies, H and main-group guests in oxides and nitrides, a site's thermodynamic level in HSE06 moved by 0.05 eV in VASP at the same structures (root mean square), by 0.2 in a cell four times as large, and by 0.2 with 60% more starts, which moved a mean of six sites by 0.1. Most hardly moved, and a few by 1 eV or more. Those starts moved HSE06's vertical levels by 0.4 eV, and formation energies in both HSE06 and r²SCAN by 0.2, apart from two sites in Si₃N₄. Where we compared them, HSE06's gaps of such cells lay from about 1.5 eV under measured ones (SiO₂ and AlN) to about 1 over (Nb₂O₅), so whether a level near an edge is in a real film's gap isn't settled.", "check_against_measurements": "In HSE06, eleven vertical levels in amorphous oxides were 0.9 eV from measured absorption, photoemission and detrapping energies (root mean square), which misses our bar of 0.6, though an absorption also has the attraction that these leave out. The error in a change was 1.2 eV, against 2.1 for predicting none. HSE06's thermodynamic levels in two silicate glasses failed against redox potentials in melts: under 80% of pairs were in order, and changes were worse than predicting none. A melt compensates each charge and these cells don't, and the errors follow the defect's charge, by about 1 eV for each unit.", "definitions": "A level is the Fermi level at which two relaxed charges are equal in energy, whatever barrier lies between them. A vertical level keeps the atoms of its first charge, and has no attraction between electron and hole. Each method's edges are its own highest filled and lowest empty levels of the same cell with nothing added. They can be tail states, and they and the film's own traps can lie on the miscoordinated atoms that a fast quench leaves. U is the level at which a charge gains an electron less that at which it loses one. It is given only at sites where every carrier is on or beside the defect, and the spin on the Lu changes in both steps with no bond between anions made or broken, so its mean needn't be the difference of the mean levels. A carrier counts as spread if under about half of it lies in a sphere of 15 atoms' volume. So small a cell can't hold a shallow, hydrogen-like state. A state with no unpaired electron is spin-restricted. Each method has its own state of each charge, which is the lowest that it found, except that one with a spread carrier has to be 0.7 eV lower to count, and one with a carrier trapped elsewhere 0.5 eV. Charges that weren't tried can be lower, as the film itself can trap further carriers. A bond is any contact within 0.45 Å of the covalent radii's sum that no third atom bridges at over 80°. Formation energies have the Fermi level at the method's own valence edge, and exchange atoms with hcp Lu and bcc Ta. They leave out what the glass itself gained, where undoing the defect shows a gain. If the Lu held all the change, its formal valence would be the charge plus 5. An atom's spin or share is that in its Voronoi cell.", "charges_tried": ["0", "−1", "−2"], "site": "1 of 6", "place_angstrom": [5.29, 7.96, 3.55], "bonds_of_the_Ta_that_was_there_in_r2scan": "O at 1.85, O at 1.86, O at 1.93, O at 1.96, O at 2.01 Å", "the_host_cells_atoms_by_number_of_bonds_in_r2scan": {"O": {"2": 53, "3": 22}, "Ta": {"5": 9, "6": 20, "7": 1}}, "structure_before_relaxing_made_from_the_r2scan_host": {"lattice_angstrom": [[11.413, -0.349, -0.217], [-0.349, 11.32, 0.13], [-0.217, 0.13, 11.125]], "positions_angstrom": {"O1": [8.39, 8.03, 9.64], "O2": [5.21, 3.06, 1.51], "O3": [7.69, 10.3, 8.72], "O4": [4.25, 1.83, 8.13], "O5": [6.27, 1.08, 4.28], "O6": [5.85, 6.81, 9.1], "O7": [4.13, 5.44, 6.31], "O8": [10.69, 1.02, 4.06], "O9": [8.63, 0.53, 6.04], "O10": [5.92, 9.08, 10.5], "O11": [3.2, 9.25, 10.87], "O12": [-0.06, 3.34, 7.17], "O13": [9.57, 10.36, 0.02], "O14": [6.86, 10.73, 1.04], "O15": [0.57, 10.47, 2.25], "O16": [1.5, 1.7, 1.94], "O17": [8.65, 8.27, 1.44], "O18": [6.28, 3.87, 9.94], "O19": [6.14, 5.51, 0.68], "O20": [3.11, 7.39, 8.04], "O21": [9.28, 5.94, 2.8], "O22": [1.87, -0.03, 10.65], "O23": [9.98, 3.54, 9.46], "O24": [7.25, 4.32, 3.04], "O25": [9.88, 3.52, 2.8], "O26": [8.43, 2.85, 4.96], "O27": [3.79, 1.83, 3.54], "O28": [4.26, 0.06, 5.82], "O29": [0.79, 9.4, 8.11], "O30": [2.76, 4.32, 2.14], "O31": [4.85, 0.27, 10.2], "O32": [7.99, 2.65, 7.74], "O33": [5.07, 8.6, 1.82], "O34": [8.62, 4.3, 0.26], "O35": [10.56, 4.83, 5.13], "O36": [10.38, 7.06, 7.51], "O37": [-0.1, 9.56, 10.89], "O38": [4.64, -0.11, 1.82], "O39": [7.36, 7.9, 7.12], "O40": [9.51, 7.58, 5.26], "O41": [2.03, 5.76, 4.74], "O42": [10.84, 8.05, 3.03], "O43": [1.51, 5.67, 7.2], "O44": [3.31, 2.27, -0.01], "O45": [3.38, 6.04, 10.67], "O46": [-0.06, 10.22, 5.11], "O47": [5.37, 9.81, 4.08], "O48": [7.79, 2.05, 1.37], "O49": [1.08, 4.5, 9.56], "O50": [0.58, 5.94, 2.25], "O51": [5.66, 3.14, 6.14], "O52": [4.26, 6.37, 3.05], "O53": [8.23, 5.36, 8.29], "O54": [10.3, 0.76, 1.53], "O55": [6.51, 0.71, 7.27], "O56": [1.75, 1.97, 8.68], "O57": [1.31, 8.18, 5.63], "O58": [0.87, 3.44, 4.14], "O59": [4.16, 7.89, 5.22], "O60": [0.0, 1.75, 10.65], "O61": [-0.08, 3.71, 1.16], "O62": [7.08, 7.5, 3.71], "O63": [2.76, 10.75, 8.67], "O64": [1.24, 7.51, 9.92], "O65": [10.34, 6.47, 0.13], "O66": [8.16, 1.45, 9.95], "O67": [2.15, 7.98, 2.87], "O68": [8.76, 9.84, 3.85], "O69": [7.89, 5.47, 5.55], "O70": [9.85, 9.88, 6.76], "O71": [5.2, 9.53, 7.87], "O72": [10.32, 0.97, 8.2], "O73": [2.59, 10.44, 4.03], "O74": [3.85, 4.58, 8.75], "O75": [2.52, 3.27, 6.22], "Ta76": [1.1, 9.34, 3.69], "Ta77": [3.37, 2.61, 1.91], "Ta78": [4.61, 0.02, 3.74], "Ta79": [1.64, 9.44, 9.86], "Ta80": [-0.04, 2.52, 2.77], "Ta81": [3.16, 1.22, 9.7], "Ta82": [8.88, 4.51, 4.22], "Ta83": [5.01, 10.03, 0.52], "Ta84": [5.13, 5.49, 10.12], "Ta85": [-0.27, 8.85, 6.7], "Ta86": [9.63, 10.88, 5.09], "Ta87": [9.72, 8.22, -0.1], "Ta88": [4.08, 3.7, 7.03], "Ta89": [6.92, 3.82, 1.33], "Ta90": [2.92, 6.97, 6.23], "Ta91": [0.11, 2.85, 9.08], "Ta92": [0.8, 4.33, 5.88], "Ta93": [10.36, 4.92, 1.32], "Ta94": [4.39, 11.24, 7.65], "Ta95": [8.16, 3.8, 9.28], "Ta96": [2.38, 6.06, 2.94], "Ta97": [8.63, 6.63, 6.84], "Ta98": [8.56, 0.57, 0.56], "Ta99": [8.53, 0.69, 8.09], "Ta100": [6.61, 8.67, 8.83], "Ta101": [0.32, 0.05, 0.55], "Ta102": [9.0, 7.9, 3.32], "Ta103": [2.12, 6.02, 9.21], "Ta104": [7.01, 1.89, 5.72], "Lu105": [5.29, 7.96, 3.55]}}, "gap_in_hse06_ev": 4.85, "gap_in_r2scan_ev": 3.75, "levels": [{"charges": "0/−1", "above_valence_edge_in_hse06_ev": 2.62, "below_conduction_edge_in_hse06_ev": 2.23, "above_valence_edge_in_r2scan_ev": 1.66, "notes_on_hse06": ["Here the spin changes on the atoms beside the Lu, and hardly on the Lu itself."]}, {"charges": "−1/−2", "above_valence_edge_in_hse06_ev": 1.65, "below_conduction_edge_in_hse06_ev": 3.21, "above_valence_edge_in_r2scan_ev": 0.94, "notes_on_hse06": ["Here the spin changes on the atoms beside the Lu, and hardly on the Lu itself."]}, {"charges": "0/−2", "above_valence_edge_in_hse06_ev": 2.13, "below_conduction_edge_in_hse06_ev": 2.72, "above_valence_edge_in_r2scan_ev": 1.3}], "vertical_levels": [{"from_charge": "−1", "to_charge": "−2", "above_valence_edge_in_hse06_ev": 3.68, "below_conduction_edge_in_hse06_ev": 1.17}, {"from_charge": "−2", "to_charge": "−1", "above_valence_edge_in_hse06_ev": 0.07, "below_conduction_edge_in_hse06_ev": 4.78}], "states_in_hse06": [{"charge": "0", "unpaired_electrons": 0, "carriers": "on or beside the defect", "lowest_of_the_charges_tried_at_fermi_levels": "below 2.13 eV", "formation_energy_in_r2scan_ev": 2.41, "bonds_of_the_added_Lu": "O at 2.06, O at 2.08, O at 2.10, O at 2.14, O at 2.25 Å", "new_bonds_between_anions": ["O33–O47 at 1.44 Å"], "other_minima": [{"uncorrected_energy_over_this_in_hse06_ev": 0.13, "unpaired_electrons": 0}], "unpaired_electrons_tried_in_either_method": [0, 2], "starts": {"HSE06": 3, "r²SCAN": 22}, "largest_force_ev_per_angstrom": 0.025, "relaxed_positions_of_atoms_that_moved_over_0.15_angstrom": {"O5": [6.24, 0.92, 4.31], "O10": [5.81, 9.11, 10.61], "O15": [0.52, 10.32, 2.23], "O16": [1.46, 1.56, 1.88], "O17": [8.77, 8.36, 1.53], "O28": [4.31, -0.15, 5.74], "O30": [2.67, 4.08, 2.12], "O33": [4.95, 9.13, 2.2], "O38": [4.45, 0.25, 1.71], "O42": [10.92, 7.89, 3.17], "O47": [5.4, 9.85, 3.36], "O50": [0.63, 5.91, 2.05], "O52": [4.16, 6.13, 2.77], "O59": [4.13, 8.01, 5.4], "O62": [7.31, 7.35, 3.82], "O67": [2.17, 7.84, 2.98], "Ta77": [3.41, 2.45, 1.81], "Ta78": [4.47, 0.11, 3.69], "Ta83": [4.96, 10.27, 0.47], "Ta96": [2.36, 5.89, 2.91], "Lu105": [5.28, 7.63, 3.69]}}, {"charge": "−1", "unpaired_electrons": 1, "carriers": "on or beside the defect", "formation_energy_in_r2scan_ev": 4.08, "correction_included_in_hse06_ev": -0.01, "bonds_of_the_added_Lu": "O at 2.08, O at 2.10, O at 2.11, O at 2.15, O at 2.26 Å", "atoms_with_most_spin": [{"atom": "O47", "spin": 0.82, "from_the_added_atom_angstrom": 2.3, "bonds": "Ta at 1.99, Lu at 2.26 Å"}, {"atom": "O33", "spin": 0.17, "from_the_added_atom_angstrom": 2.2, "bonds": "Ta at 1.96, Lu at 2.15, Ta at 2.19 Å"}], "other_minima": [{"uncorrected_energy_over_this_in_hse06_ev": 0.88, "unpaired_electrons": 1}], "unpaired_electrons_tried_in_either_method": [1], "starts": {"HSE06": 3, "r²SCAN": 11}, "largest_force_ev_per_angstrom": 0.03, "relaxed_positions_of_atoms_that_moved_over_0.15_angstrom": {"O1": [8.33, 8.12, 9.75], "O3": [7.58, 10.38, 8.81], "O5": [6.23, 1.09, 4.12], "O10": [5.81, 9.08, 10.64], "O15": [0.53, 10.31, 2.23], "O16": [1.45, 1.54, 1.88], "O27": [3.74, 1.67, 3.61], "O28": [4.3, -0.07, 5.7], "O30": [2.71, 4.02, 2.25], "O33": [4.78, 9.51, 2.34], "O38": [4.42, 0.4, 1.62], "O42": [10.89, 7.9, 3.14], "O47": [5.64, 9.92, 4.29], "O50": [0.66, 5.89, 2.03], "O52": [4.16, 6.23, 2.69], "O59": [4.09, 7.94, 5.37], "O62": [7.24, 7.37, 3.72], "O67": [2.14, 7.81, 2.99], "O73": [2.62, 10.32, 3.91], "Ta76": [1.07, 9.16, 3.69], "Ta77": [3.47, 2.34, 1.9], "Ta78": [4.59, -0.15, 3.52], "Ta83": [4.97, 10.21, 0.51], "Ta96": [2.39, 5.83, 2.9], "Ta104": [6.97, 1.83, 5.58], "Lu105": [5.22, 7.81, 3.6]}}, {"charge": "−2", "unpaired_electrons": 0, "lowest_of_the_charges_tried_at_fermi_levels": "above 2.13 eV", "formation_energy_in_r2scan_ev": 5.02, "correction_included_in_hse06_ev": 0.11, "bonds_of_the_added_Lu": "O at 2.08, O at 2.09, O at 2.15, O at 2.15, O at 2.15 Å", "other_minima": [{"uncorrected_energy_over_this_in_hse06_ev": 0.32, "unpaired_electrons": 0}], "unpaired_electrons_tried_in_either_method": [0], "starts": {"HSE06": 2, "r²SCAN": 8}, "largest_force_ev_per_angstrom": 0.047, "relaxed_positions_of_atoms_that_moved_over_0.15_angstrom": {"O30": [2.67, 4.16, 2.16], "O42": [10.92, 7.92, 3.13], "O47": [5.47, 9.95, 4.05], "O50": [0.63, 5.91, 2.07], "O52": [4.2, 6.13, 2.97], "O59": [4.08, 7.98, 5.39], "O62": [7.33, 7.33, 3.78]}}]}